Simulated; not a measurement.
{"formula": "Ta3N5", "space_group": "Cmcm", "property": "point defect", "of": {"defect": "P on N's site", "site": ["N", "8f", 0, 0.3079, 0.0741]}, "method": {"name": "DD-RSH-CAM supercell at one k-point, with the atoms relaxed from where r²SCAN left them after a search in PBEsol, and corrected for its size, with r²SCAN's changes of energy in a larger supercell of 160 atoms", "program": "VASP 6.6.1, with our DFT code for the band gap and the permittivities, and pydefect 0.10.1 for the correction", "known_error": "This sort of defect wasn't checked systematically, but donors' levels deeper than 0.1 eV were 0.4 eV from measured ones on average, and anion vacancies' 0.2 eV; those tests had no larger supercell and no relaxation in the hybrid."}, "notes": ["The remaining notes are on the crystal's structure and ground state.", "The gap in r²SCAN is typically 20 to 30% too narrow, by our tests."], "caution": "Some of these results are doubtful; see the notes after them.", "structure": {"cell": {"a": 3.873, "b": 10.26, "c": 10.296}, "sites": [["Ta", "4c", 0, 0.1968, 0.25], ["Ta", "8f", 0, 0.1334, 0.56], ["N", "4c", 0, 0.7631, 0.25], ["N", "8f", 0, 0.047, 0.1188], ["N", "8f", 0, 0.3079, 0.0741]], "relaxed_in": "r²SCAN", "starting_structure": "a measured one from the Crystallography Open Database"}, "values": {"host_band_gap_eV": 2.35, "stable_charges": null, "transition_levels": [{"charges": "+4/0", "above_valence_band_eV": null, "below_conduction_band_eV": null}]}, "ground_state": {"method": "r²SCAN", "program": "our DFT code", "energy_above_hull_meV_per_atom": 0, "magnetic_order": "none"}, "notes_on_the_results": {"notes": ["Charges from +4 to −2 were calculated, in a supercell of 80 atoms whose images lie 10.3 Å apart. There, at one mean-value k-point, away from Γ, VASP relaxed 103 defect structures with PBEsol, and then, with r²SCAN, the best at each charge that the defect held. A relaxation stops, often at its first step in the second functional, once it is predicted to gain under 4 meV more in the first or 8 meV in the second, and that gain is counted. One that runs out of steps may have up to 50 meV left. The size correction (after Kumagai and Oba) uses a static permittivity of 33 to 56 by axis. Each of three sites of N had its own search through the charges. The numbers here are for the site N3, on which the defect costs least in r²SCAN, to within 0.1 eV, in mid-gap.", "VASP then relaxed the perfect cell and six of the defect's structures in DD-RSH-CAM, on the same lattice. The perfect cell's atoms moved by up to 0.01 Å, which gained 0.04 eV, and the defect's structures were given the same moves beforehand. The valence-band top is the perfect cell's highest level, moved by r²SCAN's step from its k-point to the true top. The gap of 2.35 eV is DD-RSH-CAM's by our DFT code on r²SCAN's structure, plus the 0.01 eV by which relaxing widened it at the cell's k-point. These values leave out spin–orbit coupling, which hardly changes the ground state's gap. DD-RSH-CAM's share of exact exchange falls from 100% at short range to 11% at long range, which is the inverse of the crystal's electronic permittivity, and is half way between at 0.3 Å. Where a band edge is made of d levels whose shell isn't full, DD-RSH-CAM's gap can be far too wide: by 1 to 3 eV in the monoxides from MnO to NiO (Liu et al., 2020, J. Phys.: Condens. Matter 32, 015502). In our tests it is 0.7 eV too wide in TiO₂, whose shell is empty, and in LiCoO₂, whose cobalt has no moment, it is 6.5 eV where HSE06 gives 4.2.", "With r²SCAN, VASP also relaxed the states that are stable or nearly so in a larger supercell, of 160 atoms whose images lie 12.9 Å apart, and corrected them likewise. That changed their energies by +0.08 eV at +4, +0.05 eV at +3, +0.05 eV at +2, +0.05 eV at +1 and −0.09 eV at 0. DD-RSH-CAM wasn't run in that cell, and its energies at those charges are given the same changes.", "As the Fermi level rises through the gap, the defect's charge seems to go from +4 to 0. (+4/0) isn't settled: at a charge of +2, a further electron may well be held like the one before it, but this method can't show by how much. The charge of 0 may not be stable at all, since the state at a charge of +2 may lie lower. No negative state was found to be stable in the gap.", "Counting from the valence-band top, the study from r²SCAN's energies, in HSE06's gap of 2.2 eV, has (+4/0) unsettled at 1.77 eV.", "At a charge of 0, it has 4 Ta at 2.31 to 2.63 Å, where N had 4 Ta at 2.04 to 2.26 Å, and lies 0.5 Å off the site. At a charge of +4, it has 2 N at 1.69 Å, where N had 4 Ta at 2.04 to 2.26 Å, and lies 2.0 Å off the site.", "At a charge of +2 it can rearrange, but the best such structure that was found misses being stable by 0.60 eV where it comes nearest: it has 1 N at 1.73 Å, where N had 4 Ta at 2.04 to 2.26 Å, and lies 1.6 Å off the site.", "The defect's own relaxation in DD-RSH-CAM gained 0.03 eV at +4, 0.04 eV at +3, 0.04 eV at +2, 0.03 eV at +1 and 0.04 eV at 0.", "The following capture's numbers are only for information, and aren't settled, since one of its two states isn't counted as stable. At a charge of +3 the defect can capture a hole from the valence-band top, which frees 1.98 eV. The atoms then move, by 1.9 amu^½ Å in mass-weighted distance, and give 0.45 eV to phonons, so the emission peaks at 1.53 eV. Of that relaxation, 0.21 eV is the correction for the cell's size, mostly for the ions' polarisation beyond it. The motion and its forces are only those within the cell. By the forces that set off that motion, the phonons' mean energy is 61 meV, and so the Huang–Rhys factor is 7.4. That makes the band 0.39 eV wide at half its height in the cold, and 0.43 eV at 300 K. The two states' parabolas cross 1.3 eV up, which is the classical barrier to capture without light. Any error in DD-RSH-CAM's gap passes into these energies. This capture is at the level (+4/+3), 1.98 eV above the valence-band top and 0.37 eV below the conduction-band bottom. That isn't among the levels above, since the state at a charge of +3 misses being stable by 0.08 eV where it comes nearest. In that state, with one unpaired electron and 45% of the atoms' spin on three Ta and one P, it has 2 N at 1.71 Å, where N had 4 Ta at 2.04 to 2.26 Å, and lies 2.1 Å off the site.", "The levels on the other sites are only for information, and are from r²SCAN's energies in the first supercell, counted from HSE06's valence-band top. On N2 it costs 0.51 eV more in mid-gap, and has (+4/+2) at 1.44 eV; (+2/0) at 1.55 eV. On N1 it costs 0.46 eV more in mid-gap, and has (+4/0) at 1.65 eV.", "These further numbers aren't settled. By DD-RSH-CAM's own states, at +4, +3, +2, +1 and 0, (+4/0) lies 0.44 eV below the conduction-band bottom, and (+3/+2) lies 0.08 eV inside the conduction band.", "No charge more positive than +4 was calculated, though it may reach one, so a level may be missing. At a charge of +4 it has moved so far that it is really an interstitial beside a vacancy. An electron that might trap itself beside it wasn't sought. Only the nearest neighbours are listed, so longer bonds may be left out. An element's sites are numbered in the order in which the structure lists them."]}, "run_times": {"this_property": ["Our DFT code, r²SCAN DFPT permittivity and Born charges with their ground state (16 atoms, 80 k-points, further k-points of its own for the field's response): 34 s on 16 vCPUs (Intel Xeon).", "Our DFT code, RPA@r²SCAN dielectric matrix at one q-point with its ground state (16 atoms, 3 k-points, 853 empty bands, 150 eV screening cutoff): 14 s on 16 vCPUs (AMD EPYC).", "Our DFT code, DD-RSH-CAM single point (16 atoms, 81 k-points): 90 s on 16 vCPUs (Intel Xeon).", "Our DFT code, DD-RSH-CAM's screened stand-in single point with band energies (16 atoms, 81 k-points, bands at 10 k-points): 2.2 min on 16 vCPUs (AMD EPYC).", "Our DFT code, r²SCAN single point (16 atoms, 48 k-points): 7 s on 4 vCPUs (AMD EPYC).", "Our DFT code, HSE06 single point with band energies (16 atoms, 81 k-points, bands at 10 k-points): 2.4 min on 16 vCPUs (AMD EPYC).", "Our DFT code, r²SCAN single point with band energies (16 atoms, 96 k-points, bands at 4 k-points): 10 s on 4 vCPUs (AMD EPYC).", "Our DFT code, r²SCAN DFPT Γ-point phonons, permittivity and Born charges with their ground state (16 atoms, 80 k-points, further k-points of its own for the field's response): 58 s on 16 vCPUs (Intel Xeon).", "pydefect, finite-size charge corrections, 127 runs: 2 to 4 s each on 4 vCPUs (AMD EPYC), summing to 5.3 min.", "Its runs, timed or not, include those on the perfect crystal, and the semilocal search for the defect's structures."]}}